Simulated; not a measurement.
{"formula": "Ni2RuRh3", "space_group": "Fddd", "property": "magnetic ground state among collinear orders", "method": {"name": "r²SCAN", "program": "dft", "known_error": "On metals of V to Ni other than oxides and halides in our tests, it told rightly whether a magnet has a net moment or is an antiferromagnet in 82 of 96, made strong magnets' net moments 14% too large on average, and gave moments to 13 of 22 that have no magnetic order. Its competing phases and elements may have used any of our builds. Put on one zero, their energies agreed within 0.13 meV per atom in nine of ten, but about one magnetic run in fifty ended in another state."}, "notes": ["The moments are spins alone, and a site's is that within a sphere whose radius is about 0.4 of its atom's shortest bond.", "A label such as Rh1 counts that element's sites, in the structure's order.", "The polarisation is averaged over about 0.1 eV.", "Moments that are too large can reverse the polarisation's sign, as they do in iron.", "In our tests r²SCAN made most magnetic metals' net moments too large, a few by over half. A weak moment can be several times too large, and even a large one may not be real."], "caution": "Some of these results are doubtful; see the notes after them.", "structure": {"origin_choice": 2, "cell": {"a": 5.234, "b": 7.469, "c": 15.667}, "sites": [["Ni", "16g", 0.125, 0.125, 0.4596], ["Ru", "8a", 0.125, 0.125, 0.125], ["Rh", "8b", 0.125, 0.125, 0.625], ["Rh", "16g", 0.125, 0.125, 0.2932]], "relaxed_in": "r²SCAN", "starting_structure": "a calculated one from the Alexandria database"}, "values": {"magnetic_order": "ferromagnetic", "kind_of_order_is_decided_in_this_method": true, "net_moment_μB_per_formula_unit": 2.45, "magnetisation_T": 0.37, "site_moments_μB": {"Ni": 0.69, "Ru": 0.32, "Rh1": 0.42, "Rh2": 0.23}, "spin_polarisation_at_fermi_level_percent": 8, "list_of_orders": [{"order": "parallel spins", "energy_meV_per_magnetic_atom": 0}, {"order": "spins opposed in all of the Ni–Ni pairs at 2.61 Å (0.5 μB on Ni and 0.1 μB on Rh)", "energy_meV_per_magnetic_atom": 22}, {"order": "spins opposed in half of the Ni–Ni pairs at 2.61 Å and half of the Ni–Rh1 pairs at 2.64 Å (0.4 μB on Ni, 0.1 μB on Ru and 0.2 μB on Rh)", "energy_meV_per_magnetic_atom": 25}]}, "ground_state": {"method": "r²SCAN", "program": "dft", "energy_above_hull_meV_per_atom": 66}, "notes_on_the_results": {"notes": ["By their coarse meshes of k-points, the list's energies can be several meV off.", "This is the lowest state found from 18 collinear starts. The list's distances and energies, per magnetic atom, are from rougher runs with fewer k-points, on the structure relaxed from parallel spins. With the two compared states relaxed and with the full k-points, the best other state lies 21 meV per magnetic atom higher. The list leaves out further states, from +26 up. The atoms that count as magnetic here are all of the Ni and 1/3 of the Rh."]}}